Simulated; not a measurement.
{"formula": "C13H12N4O4", "space_group": "P2_1", "property": "Bader charges", "method": {"name": "r²SCAN+rVV10, with Bader's analysis of the density", "program": "our DFT code", "known_error": "In our tests on over 100 crystals, our DFT code's and VASP's mean charges of an element differed by 0.01 e in the median, and by about 0.3 e at most, in perchlorates, where our DFT code's match a calculation with all the electrons."}, "notes": ["Sites are numbered by element in the order of the structure's list, and are given only where an element's atoms differ by 0.05 e or more.", "A Bader charge is not an oxidation state: in a salt it's usually smaller, and in an alloy it also counts how the atoms share the space.", "Our own script averages the atoms' charges, and gives any maximum of the density on a bond between two like atoms of a non-metal or metalloid to those atoms.", "The remaining notes are on the crystal's structure and ground state.", "In a crystal of molecules, the gap in r²SCAN+rVV10 was typically 35 to 45% narrower than by G₀W₀ in our tests."], "structure": {"cell": {"a": 8.197, "b": 8.477, "c": 8.799, "beta": 94.52}, "sites": [["C", "2a", 0.0067, 0, 0.3987], ["C", "2a", 0.0201, 0.6168, 0.7112], ["C", "2a", 0.1123, 0.4665, 0.5015], ["C", "2a", 0.1476, 0.257, 0.863], ["C", "2a", 0.1662, 0.7017, 0.7194], ["C", "2a", 0.1743, 0.1259, 0.7715], ["C", "2a", 0.2575, 0.5524, 0.5072], ["C", "2a", 0.2699, 0.3679, 0.8905], ["C", "2a", 0.2823, 0.671, 0.6167], ["C", "2a", 0.3458, 0.3934, 0.2809], ["C", "2a", 0.389, 0.5213, 0.399], ["C", "2a", 0.415, 0.3445, 0.8249], ["C", "2a", 0.4377, 0.2048, 0.7364], ["H", "2a", 0.0723, 0.1401, 0.21], ["H", "2a", 0.0767, 0.0413, 0.7472], ["H", "2a", 0.09, 0.3726, 0.4191], ["H", "2a", 0.1205, 0.9342, 0.4076], ["H", "2a", 0.1898, 0.791, 0.8064], ["H", "2a", 0.2325, 0.4226, 0.2132], ["H", "2a", 0.2513, 0.4729, 0.9566], ["H", "2a", 0.3288, 0.7463, 0.2994], ["H", "2a", 0.3297, 0.2795, 0.3359], ["H", "2a", 0.3945, 0.739, 0.6227], ["H", "2a", 0.4438, 0.382, 0.2046], ["H", "2a", 0.5024, 0.4884, 0.4656], ["O", "2a", 0.025, 0.8938, 0.9933], ["O", "2a", 0.1223, 0.6925, 0.1233], ["O", "2a", 0.3459, 0.9643, 0.2336], ["O", "2a", 0.4819, 0.0697, 0.0583], ["N", "2a", 0.0093, 0.7823, 0.0805], ["N", "2a", 0.3138, 0.0995, 0.7126], ["N", "2a", 0.4231, 0.6711, 0.3241], ["N", "2a", 0.4632, 0.9664, 0.1531]], "relaxed_in": "r²SCAN+rVV10", "starting_structure": "a measured one from the Crystallography Open Database"}, "values": {"mean_charges_e": {"C": 0.2, "H": 0.11, "O": -0.51, "N": -0.47}, "charges_of_unlike_sites_e": {"C1": -0.04, "C2": -0.05, "C3": -0.05, "C4": 0.32, "C5": -0.04, "C6": 0.7, "C7": -0.04, "C8": 0.06, "C9": -0.05, "C10": -0.03, "C11": 0.38, "C12": 0.32, "C13": 1.16, "H1": 0.07, "H2": 0.13, "H3": 0.06, "H4": 0.06, "H5": 0.08, "H6": 0.04, "H7": 0.18, "H8": 0.49, "H9": 0.03, "H10": 0.05, "H11": 0.04, "H12": 0.07, "N1": 0.31, "N2": -1.26, "N3": -1.26, "N4": 0.33}, "mean_basin_volumes_Å3": {"C": 9.6, "H": 5.8, "O": 16.1, "N": 11.0}}, "ground_state": {"method": "r²SCAN+rVV10", "program": "our DFT code", "energy_above_hull_meV_per_atom": 408, "magnetic_order": "none"}, "run_times": {"this_property": ["Our DFT code, r²SCAN+rVV10 single point with Bader charges (66 atoms, 72 k-points): 62 s on 16 vCPUs (Intel Xeon)."]}}